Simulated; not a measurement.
{"formula": "LuV2O6", "space_group": "P-1", "property": "band gap and magnetic moments under pressure", "method": {"name": "r²SCAN+U (U = 1 eV on V), from cells of slightly less and more volume with the shape and atoms relaxed, at 0 K", "program": "dft", "known_error": "In our tests of r²SCAN on nine mostly stiff crystals without moments, the gap's dE/d ln V was on average 1.0 eV from the measured one and its dE/dP 7 meV per GPa, though a soft crystal's error per GPa can be many times that, and those tests say nothing of a magnet's slopes."}, "notes": ["The remaining notes are on the crystal's structure and ground state.", "r²SCAN+U can choose the wrong magnetic order, or give one to a crystal that really has none.", "A U can give moments to a compound with one d electron that really has none, as it does the metal SrVO₃, and VO₂, whose ions really pair.", "With a U, an order of the d orbitals can distort a crystal far more than it really does."], "caution": "The crystal's structure or ground state is in some doubt; see the notes after the results.", "structure": {"cell": {"a": 5.083, "b": 6.584, "c": 7.247, "alpha": 74.67, "beta": 69.52, "gamma": 69.78}, "sites": [["Lu", "2i", 0.0266, 0.0337, 0.2197], ["V", "2i", 0.2476, 0.3572, 0.3547], ["V", "2i", 0.2823, 0.3794, 0.8333], ["O", "2i", 0.1415, 0.3836, 0.1238], ["O", "2i", 0.1774, 0.4487, 0.5865], ["O", "2i", 0.188, 0.1199, 0.8971], ["O", "2i", 0.1988, 0.1053, 0.4491], ["O", "2i", 0.3478, 0.7061, 0.2243], ["O", "2i", 0.381, 0.6923, 0.7439]], "relaxed_in": "r²SCAN+U (U = 1 eV on V)", "starting_structure": "a calculated one from the Alexandria database"}, "values": {"gap_slope_with_pressure_meV_per_GPa": -18.8, "gap_slope_with_log_volume_eV": 1.99, "least_direct_gap_slope_with_log_volume_eV": 2.17, "log_moment_slope_with_log_volume": 0.43, "hydrostatic_bulk_modulus_GPa": 105}, "ground_state": {"method": "r²SCAN+U", "program": "dft", "energy_above_hull_meV_per_atom": 63, "band_gap_eV": 1.25, "magnetic_order": "antiferromagnetic", "kind_of_order_is_decided_in_this_method": false}, "notes_on_the_results": {"notes": ["With 2% less and more volume (steps of 0.02 in ln V), and the shape and atoms relaxed, in the same magnetic order, the pressure changes by +2.34 and −1.88 GPa, which is a bulk modulus of 105 GPa. Each 1% of volume changes a by 0.41%, b by 0.46% and c by 0.18%, and the angles too.", "The r²SCAN+U gap changes by −43 meV when squeezed and by +36 meV when stretched, so dE/d ln V is 1.99 eV and dE/dP is −18.8 meV per GPa.", "The least direct gap changes by −47 meV when squeezed and by +40 meV when stretched, so its dE/d ln V is 2.17 eV and its dE/dP is −20.6 meV per GPa.", "The integral of the spin density's size, which is 0.14 μB per atom, changes by −0.84% when squeezed and by +0.88% when stretched, so d ln m/d ln V is 0.43.", "The remaining notes are on the crystal's structure and ground state.", "The crystal's relaxation began in space group C2/m with 9 atoms in the primitive cell, and didn't keep that symmetry.", "Against the structure on which the magnetic orders were first compared, the lowest one's relaxation strains the crystal by up to 1.5% and shifts atoms by up to 0.30 Å."]}, "run_times": {"this_property": ["r²SCAN+U relaxation in a fixed cell, 11 runs (36 atoms, 96 k-points, spin-polarised): from 85 s (2 steps) to 5.5 min (9 steps) on 16 vCPUs (AMD EPYC), summing to 39 min.", "r²SCAN+U single point with band energies, 3 runs (36 atoms, 96 k-points, spin-polarised): from 48 s (bands at 43 k-points) to 66 s (bands at 44 k-points) on 16 vCPUs (AMD EPYC), summing to 2.8 min.", "Together these used 11 vCPU-hours."]}}